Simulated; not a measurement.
{"formula": "Sc4Ir2Au", "space_group": "R-3m", "property": "optical response and colour of a metal", "method": {"name": "r²SCAN", "program": "dft", "known_error": "In our tests on 21 metals, its reflectance near 633 nm missed the measured one by 4 percentage points in the median, but by 19 to 28 in copper, TiN and AuAl₂, and in an earlier test by 38 in VN."}, "notes": ["The spectrum is that of independent particles, without local fields or spin–orbit coupling. The free electrons' damping isn't calculated, but taken as 0.1 eV. The transitions between bands are smeared by 0.1 eV, and their lifetimes, which would smooth peaks and dips, are left out.", "A reflectance is a flat surface's at normal incidence, and the colour is that of its mirror reflection in daylight. They and ε are means over polarisations. The film is free-standing and has that mean ε, and the sunlight is AM1.5G. The sphere is far smaller than the wavelength, and a value for a range is a mean over photon energy. The dip is the lowest clear local minimum from 390 to 750 nm, and its place is only rough.", "The lowest plasmon is taken as the first energy at which ε₁ rises through zero with an ε₂ under 2, or under 5 if that zero is sharp. The strongest peak of energy loss can lie far higher. Over 8 eV ε₁ often grazes zero, so the plasmon can be many eV wide, and another zero could have counted. Its energy hasn't been tested against measurement."], "structure": {"cell": {"a": 4.586, "c": 22.172}, "sites": [["Sc", "6c", 0, 0, 0.1299], ["Sc", "6c", 0, 0, 0.3815], ["Ir", "6c", 0, 0, 0.2515], ["Au", "3a", 0, 0, 0]], "relaxed_in": "r²SCAN", "starting_structure": "a calculated one from the Alexandria database"}, "values": {"unscreened_plasma_energy_of_free_electrons_eV": 3.79, "least_unscreened_plasma_energy_over_polarisations_eV": 3.68, "polarisation_of_plasmon_and_onset": "none, as they are those of the mean ε", "lowest_plasmon_eV": 12.31, "interband_onset_eV": null, "reflectance_percent": {"450 nm": 38, "550 nm": 52, "633 nm": 51, "650 nm": 51}, "permittivity_at_633_nm": {"ε1": 1.8, "ε2": 18}, "dip_in_reflectance": {"wavelength_nm": 450, "reflectance_percent": 38}, "interband_ε2": {"0.5 eV": 33, "0.75 eV": 23, "1 eV": 28, "1.25 eV": 22, "1.5 eV": 22, "2 eV": 18, "3 eV": 11, "5 eV": 10}, "colour_CIELAB": {"L*": 76, "a*": -5, "b*": 12, "C*": 13}, "sunlight_absorbed_by_an_opaque_piece_percent": 48, "daylight_through_a_10_nm_film_percent": 27, "width_of_hyperbolic_range_eV": 0.0, "absorption_of_a_small_sphere_in_water_um2_per_um3": {"400 to 700 nm": 17, "700 to 1350 nm": 5.8}, "mean_interband_ε2_from_800_to_2500_nm": 25}, "ground_state": {"method": "r²SCAN", "program": "dft", "energy_above_hull_meV_per_atom": 21, "magnetic_order": "none"}, "notes_on_the_results": {"notes": ["The free electrons' plasma energy is 3.79 eV (3.9 across c and 3.7 along c). The mean ε₁ first rises through zero at 0.79 eV, but with an ε₂ of 27 that is too damped to count as a plasmon. The lowest zero that is sharp, or has little loss, is the plasmon at 12.31 eV.", "Up to 8 eV, the mean ε₂ of the transitions between bands has a local peak of 14 at 4.4 eV. It is already over 1 at 0.3 eV, the lowest energy that is looked at, so no onset is given. A clear window, in which it stays under 1 just above the plasmon, is looked for only where the plasmon lies under 5 eV.", "At 633 nm, depending on the polarisation, it reflects 52% across c and 49% along c, a contrast of 3 points.", "Between 0.5 and 5 eV, a small sphere of it in water absorbs with its most prominent peak at 2.56 eV, where its cross-section for each volume is 23 μm² per μm³ and ε is 0.05 + 9.0i. By 5 eV that cross-section has risen further, to 50. The sphere's plasmon needs ε₁ near −3.5 and a small ε₂.", "From 0.98 eV to 1.10 eV, ε₁ is negative for one polarisation and positive for another, and that is the widest of several such stretches. But to count as hyperbolic it has to be larger in size than ε₂ in both, and no such range is 0.05 eV wide. Within that stretch it comes nearest at 1.04 eV, where ε is 2.8 + 28i across c and −0.94 + 30i along c."]}, "run_times": {"this_property": ["r²SCAN single point with independent-particle optics (7 atoms, 500 k-points, 119 bands, k·p interpolation between the k-points): 70 s on 4 vCPUs (AMD EPYC)."]}}